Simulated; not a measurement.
{"material": "amorphous SiO₂/largely crystalline HfO₂ with an oxide layer of 50% Sm and 50% Te", "family": "dipole layers between amorphous silica and largely crystalline hafnia", "design": {"dopant": "Sm", "codopant": "Te", "share": 50}, "added_cations_1e14_per_cm2": {"Sm": 3.63, "Te": 3.63}, "method": "Learned potentials made this structure. NEP89 quenched the two films, and PET-MAD relaxed them, and then, with every mass set to 25 u, melted the middle of the stack at 5000 K, held it at 3200 K for 4.5 ps, cooled it to 1400 K in 9 ps and then to 100 K, and relaxed it. r²SCAN in our DFT code at 500 eV (PAW, Γ point, dipole correction) then relaxed it for up to 12 steps, towards 0.12 eV/Å. Atoms tagged 0 stayed where the potentials put them, and those tagged 2 moved as one body. The undoped stacks' and crystalline oxides' values were calculated beforehand in our DFT code, with the same PAW files. A threshold shift is the vacuum step of a blank, which is the same stack with a layer of HfO₂, less this stack's. The learned potential is poor for open 4f shells, so it melted Y in place of Sm, and only the DFT relaxation tells the two apart. There Sm is trivalent, with its 4f electrons held in the core, so their levels are left out of the gap.", "check_against_measurements": "This method missed its check: for six elements, differences between mean shifts were 0.32 V off, where 0.25 was allowed and predicting no change gives 0.44. That supports a large change's direction, and not its size. The other quantities are unchecked. No measured shift was compared for Sm. No measured shift was compared for Te.", "limits": "There is no silicon channel, gate metal or fixed charge, and the layer was put at the interface by hand. The potentials have no explicit long-range electrostatics. PET-MAD's energies favour large dipoles more than r²SCAN's do, so it probably exaggerates differences between layers. The slab's free faces can set its gap. The melt's height is fixed by an assumed volume for each oxide, which the added thickness mostly repeats.", "note": "This is one small glass. Its step scatters from glass to glass by 0.6 to 1.2 V, depending on the layer, so only the mean of many is a prediction. A state's shares are as our DFT code divides it among the atoms, and another division would give other shares.", "caution": "Some of these results are doubtful; see the notes after them.", "zero_of_the_shifts": "The blank only adds HfO₂ to HfO₂, which should shift nothing, yet its vacuum step lies 0.26 ± 0.05 V from that of the stack with no layer, for an unknown cause. So the zero of these shifts is unsure by about that much, and those from the blank were mostly more negative than the measured ones.", "threshold_shift_of_all_cells_V": {"mean": -0.492, "standard_error": 0.078, "cells": 128, "mean_from_the_stack_with_no_layer": -0.228}, "r2SCAN": {"vacuum_step_hafnia_less_silica_eV": -0.586, "slab_gap_eV": 3.297, "highest_filled_state_shares": {"Si": 0.0, "O": 0.95, "Hf": 0.05, "Te": 0.0, "Sm": 0.0}, "lowest_empty_state_shares": {"Si": 0.01, "O": 0.44, "Hf": 0.1, "Te": 0.39, "Sm": 0.04}, "threshold_shift_V": -1.209, "largest_force_left_eV_per_angstrom": 0.08, "dopants": {"Sm": {"effective_coordination_number": 4.84, "oxygen_bond_angstrom": 2.278, "share_of_its_oxygens_on_Si": 0.21, "share_of_its_oxygens_on_Hf": 0.68}, "Te": {"effective_coordination_number": 3.36, "oxygen_bond_angstrom": 1.915, "share_of_its_oxygens_on_Si": 0.57, "share_of_its_oxygens_on_Hf": 0.29}}, "Si_O_Si_bridges": 42, "oxygens_on_one_Si": 12, "O_O_bonds": 0}, "structure_from_the_learned_potentials": {"cell_angstrom": [10.5, 10.5, 29.0], "elements": "Si O O Si O O Si O O O O O O O O O O O Si Si O Si O O O O Si Si O O Si O O Si Si O Si O Si Si O O O O Si Si O O O O O O O Si Si O O O Si Si Si O O Si O O O Si O O O Si O O O O Hf O O O O Hf O O O O Hf O O O O O O Hf O Hf O O Hf O O O O Hf Hf Hf Hf Hf O Hf Hf Hf Hf O Hf Hf Hf O Hf O O O O Hf O Hf O O O O O O O O O O Hf O O Hf O Hf O O Te O O O Sm O O O Sm Te Te Sm O O Sm O O Te O O O O", "tags": "0010011010001101100100001001101110110010011110000110110111001001011101011112112111121122221212222122122211212111212211221112211122121222112221121111111111111111111111", "positions_angstrom": [[9.808, 4.388, 5.824], [6.827, 3.411, 7.618], [10.185, 8.697, 10.83], [0.954, 9.727, 6.272], [6.502, 7.398, 5.276], [3.794, 0.87, 17.821], [2.932, 4.473, 8.966], [2.878, 5.903, 8.18], [8.393, 7.395, 9.632], [0.759, 0.532, 5.286], [5.803, 4.938, 5.828], [9.678, 7.114, 7.279], [0.749, 4.828, 12.286], [4.41, 1.226, 11.538], [9.866, 4.404, 7.439], [3.732, 8.141, 9.634], [5.978, 0.026, 13.34], [4.779, 7.23, 7.113], [6.358, 0.833, 6.26], [9.16, 10.05, 10.854], [8.28, 4.0, 5.43], [10.03, 7.358, 5.716], [0.396, 3.266, 5.331], [7.738, 0.859, 7.158], [4.07, 7.888, 12.45], [0.888, 8.255, 5.59], [6.811, 3.658, 6.021], [0.74, 1.134, 12.574], [2.655, 9.738, 11.162], [4.859, 0.7, 6.976], [10.458, 4.431, 8.924], [5.167, 5.864, 9.083], [3.23, 5.442, 12.974], [3.263, 0.778, 7.41], [5.762, 4.345, 8.733], [2.914, 4.678, 10.58], [3.914, 7.117, 8.456], [10.159, 9.804, 7.294], [5.424, 1.471, 12.832], [6.037, 6.415, 6.471], [4.265, 3.652, 8.437], [9.418, 6.565, 12.032], [6.588, 4.022, 10.12], [1.465, 3.832, 8.73], [9.679, 5.041, 12.625], [0.844, 1.93, 6.136], [7.196, 6.24, 7.629], [6.655, 10.052, 5.278], [10.175, 5.834, 5.15], [0.377, 2.424, 13.604], [0.018, 5.94, 9.686], [2.39, 1.992, 6.699], [1.831, 1.609, 11.439], [3.061, 0.778, 10.745], [7.415, 8.677, 5.673], [1.934, 7.063, 11.339], [9.511, 3.491, 9.795], [3.177, 0.879, 9.093], [9.21, 0.554, 7.805], [8.287, 7.394, 8.048], [3.595, 6.87, 13.697], [6.299, 2.237, 5.415], [8.869, 8.301, 5.028], [3.118, 8.212, 11.171], [10.222, 1.77, 7.336], [4.6, 6.596, 14.889], [6.638, 2.418, 12.301], [2.173, 5.445, 11.772], [7.6, 8.695, 7.315], [9.05, 0.254, 9.374], [2.43, 9.941, 6.94], [9.734, 7.132, 10.514], [4.267, 2.931, 19.633], [2.844, 0.191, 20.219], [9.984, 7.786, 19.424], [6.377, 8.994, 23.96], [6.182, 4.886, 17.918], [9.153, 5.066, 14.19], [2.879, 8.997, 23.962], [8.825, 9.399, 13.72], [9.951, 5.34, 20.197], [10.201, 8.876, 17.601], [9.598, 10.348, 20.329], [4.623, 6.591, 21.958], [2.972, 7.924, 19.919], [6.309, 5.572, 20.009], [4.622, 2.594, 23.534], [9.875, 6.555, 23.919], [1.125, 9.316, 22.149], [2.875, 3.742, 23.972], [6.459, 0.427, 20.356], [6.373, 1.301, 23.905], [8.228, 5.31, 18.209], [2.876, 10.431, 22.429], [1.118, 1.346, 21.949], [6.377, 10.432, 22.432], [4.621, 1.341, 21.948], [4.93, 9.242, 19.054], [9.876, 10.436, 22.435], [9.877, 8.999, 23.967], [9.037, 0.064, 17.768], [4.626, 9.314, 22.143], [8.126, 1.345, 21.953], [4.627, 7.848, 23.539], [7.841, 9.824, 19.477], [5.976, 8.759, 17.064], [1.123, 2.594, 23.539], [2.842, 4.03, 18.889], [6.37, 3.742, 23.962], [1.286, 6.777, 19.712], [7.865, 1.671, 17.24], [8.24, 6.66, 19.747], [8.128, 7.848, 23.54], [1.132, 3.024, 18.976], [6.374, 5.182, 22.438], [2.874, 5.183, 22.444], [4.994, 7.411, 19.997], [1.136, 10.344, 17.959], [1.126, 7.85, 23.544], [9.873, 1.303, 23.91], [4.055, 4.501, 17.307], [6.648, 8.893, 15.276], [3.925, 8.734, 16.706], [9.875, 5.185, 22.445], [8.129, 6.594, 21.957], [10.04, 4.23, 18.324], [7.866, 8.204, 18.089], [6.571, 0.157, 17.698], [8.126, 4.068, 22.152], [8.129, 9.316, 22.147], [2.826, 5.363, 20.315], [2.876, 6.555, 23.915], [10.376, 3.67, 16.352], [2.871, 1.3, 23.9], [1.124, 4.069, 22.157], [6.378, 6.552, 23.91], [2.937, 9.429, 18.337], [1.606, 7.877, 17.871], [4.621, 4.065, 22.147], [8.124, 2.596, 23.539], [9.873, 3.745, 23.971], [4.648, 1.02, 19.693], [8.957, 2.583, 18.602], [1.121, 6.596, 21.961], [7.406, 4.102, 14.479], [6.239, 2.874, 17.569], [6.857, 8.142, 20.333], [1.344, 5.428, 18.146], [3.123, 6.685, 16.497], [2.281, 2.59, 15.773], [2.204, 7.357, 14.425], [6.843, 5.048, 15.989], [0.718, 1.072, 19.683], [7.885, 2.758, 10.748], [7.073, 8.968, 13.303], [0.303, 8.515, 13.857], [7.689, 9.712, 11.357], [8.02, 2.521, 15.361], [4.351, 2.311, 16.27], [10.238, 8.265, 15.83], [4.864, 2.159, 14.185], [0.531, 2.092, 15.528], [9.9, 0.725, 11.726], [1.172, 10.452, 13.565], [5.268, 6.815, 17.97], [8.598, 3.949, 12.087]]}, "structure_after_r2SCAN": {"cell_angstrom": [10.5, 10.5, 29.0], "elements": "Si O O Si O O Si O O O O O O O O O O O Si Si O Si O O O O Si Si O O Si O O Si Si O Si O Si Si O O O O Si Si O O O O O O O Si Si O O O Si Si Si O O Si O O O Si O O O Si O O O O Hf O O O O Hf O O O O Hf O O O O O O Hf O Hf O O Hf O O O O Hf Hf Hf Hf Hf O Hf Hf Hf Hf O Hf Hf Hf O Hf O O O O Hf O Hf O O O O O O O O O O Hf O O Hf O Hf O O Te O O O Sm O O O Sm Te Te Sm O O Sm O O Te O O O O", "tags": "0010011010001101100100001001101110110010011110000110110111001001011101011112112111121122221212222122122211212111212211221112211122121222112221121111111111111111111111", "positions_angstrom": [[9.808, 4.388, 5.824], [6.827, 3.411, 7.618], [10.273, 8.722, 10.725], [0.954, 9.727, 6.272], [6.502, 7.398, 5.276], [4.112, 0.986, 17.669], [2.939, 4.47, 8.944], [2.878, 5.903, 8.18], [8.423, 7.377, 9.625], [0.759, 0.532, 5.286], [5.803, 4.938, 5.828], [9.678, 7.114, 7.279], [0.835, 4.901, 12.284], [4.559, 1.192, 11.396], [9.866, 4.404, 7.439], [3.714, 8.217, 9.544], [6.065, -0.058, 13.216], [4.779, 7.23, 7.113], [6.358, 0.833, 6.26], [9.258, 10.078, 10.833], [8.28, 4.0, 5.43], [10.03, 7.358, 5.716], [0.396, 3.266, 5.331], [7.738, 0.859, 7.158], [4.299, 7.849, 12.231], [0.888, 8.255, 5.59], [6.811, 3.658, 6.021], [0.853, 1.228, 12.526], [2.723, 9.76, 11.194], [4.859, 0.7, 6.976], [10.522, 4.466, 8.892], [5.165, 5.873, 9.09], [3.38, 5.451, 12.886], [3.263, 0.778, 7.41], [5.762, 4.345, 8.744], [2.913, 4.677, 10.544], [3.914, 7.117, 8.456], [10.159, 9.804, 7.294], [5.578, 1.398, 12.689], [6.037, 6.415, 6.471], [4.265, 3.652, 8.437], [9.5, 6.593, 11.946], [6.616, 4.046, 10.112], [1.497, 3.82, 8.656], [9.75, 5.079, 12.549], [0.844, 1.93, 6.136], [7.196, 6.24, 7.629], [6.655, 10.052, 5.278], [10.175, 5.834, 5.15], [0.468, 2.539, 13.492], [0.115, 5.99, 9.612], [2.39, 1.992, 6.699], [1.959, 1.668, 11.396], [3.147, 0.785, 10.715], [7.415, 8.677, 5.673], [2.02, 7.106, 11.334], [9.627, 3.546, 9.818], [3.198, 0.864, 9.07], [9.21, 0.554, 7.805], [8.287, 7.394, 8.048], [3.877, 6.879, 13.53], [6.299, 2.237, 5.415], [8.869, 8.301, 5.028], [3.207, 8.243, 11.109], [10.222, 1.77, 7.336], [4.947, 6.603, 14.65], [6.836, 2.31, 12.195], [2.257, 5.48, 11.754], [7.6, 8.695, 7.315], [9.098, 0.291, 9.368], [2.43, 9.941, 6.94], [9.81, 7.162, 10.443], [4.584, 3.081, 19.46], [3.204, 0.323, 20.035], [10.307, 7.923, 19.271], [6.735, 9.14, 23.777], [6.486, 4.963, 17.885], [9.228, 5.133, 14.103], [3.237, 9.142, 23.779], [8.984, 9.38, 13.531], [10.307, 5.486, 20.009], [10.525, 8.992, 17.435], [9.928, 10.442, 20.162], [4.982, 6.737, 21.775], [3.309, 8.082, 19.754], [6.651, 5.687, 19.898], [4.98, 2.739, 23.351], [10.234, 6.701, 23.736], [1.484, 9.461, 21.966], [3.234, 3.888, 23.789], [6.817, 0.571, 20.162], [6.731, 1.446, 23.722], [8.53, 5.426, 18.065], [3.234, 10.576, 22.246], [1.476, 1.491, 21.766], [6.736, 10.577, 22.249], [4.98, 1.486, 21.766], [5.276, 9.389, 18.889], [10.235, 10.581, 22.252], [10.235, 9.144, 23.784], [9.378, 0.192, 17.62], [4.985, 9.459, 21.96], [8.484, 1.49, 21.77], [4.986, 7.993, 23.356], [8.186, 9.938, 19.329], [6.311, 8.859, 16.947], [1.481, 2.739, 23.356], [3.172, 4.195, 18.734], [6.729, 3.888, 23.779], [1.62, 6.935, 19.556], [8.183, 1.794, 17.117], [8.584, 6.79, 19.585], [8.487, 7.993, 23.356], [1.47, 3.225, 18.732], [6.732, 5.328, 22.255], [3.232, 5.328, 22.262], [5.316, 7.565, 19.848], [1.482, 10.478, 17.676], [1.484, 7.995, 23.361], [10.232, 1.448, 23.727], [4.385, 4.625, 17.158], [6.926, 8.905, 15.134], [4.267, 8.847, 16.558], [10.234, 5.331, 22.262], [8.487, 6.739, 21.774], [10.37, 4.401, 18.127], [8.208, 8.318, 17.927], [6.903, 0.264, 17.486], [8.485, 4.213, 21.969], [8.488, 9.462, 21.964], [3.191, 5.538, 20.134], [3.234, 6.7, 23.732], [10.622, 3.854, 16.142], [3.23, 1.446, 23.717], [1.483, 4.214, 21.974], [6.737, 6.697, 23.727], [3.27, 9.576, 18.163], [1.906, 8.041, 17.748], [4.979, 4.21, 21.964], [8.482, 2.742, 23.356], [10.231, 3.89, 23.788], [4.999, 1.171, 19.525], [9.376, 2.706, 18.421], [1.48, 6.742, 21.778], [7.522, 4.179, 14.391], [6.592, 2.963, 17.583], [7.197, 8.268, 20.168], [1.69, 5.602, 17.959], [3.408, 6.764, 16.363], [2.509, 2.735, 15.552], [2.535, 7.449, 14.275], [7.051, 5.095, 15.918], [1.017, 1.239, 19.446], [7.96, 2.794, 10.666], [7.223, 8.925, 13.188], [0.546, 8.548, 13.669], [7.775, 9.729, 11.284], [8.184, 2.601, 15.226], [4.645, 2.44, 16.108], [10.53, 8.268, 15.703], [5.012, 2.167, 13.974], [0.76, 2.24, 15.401], [10.04, 0.742, 11.676], [1.322, 10.617, 13.578], [5.599, 6.922, 17.858], [8.655, 3.999, 12.012]]}, "notes_on_the_results": {"known_limit": "Where our DFT code holds a lanthanide's 4f shell in the core, it uses pslibrary's PAW files with an added f projector. That projector was set by agreement with VASP, so a repeat in VASP isn't wholly independent. "}, "run_times": ["melt and quench of 2 cells with the learned potential PET-MAD, 64 runs (166 atoms): 2,149 to 7,914 s each on 4 vCPUs (AMD EPYC, Intel Xeon).", "r²SCAN relaxation in our DFT code, 128 runs (166 atoms): 129 to 959 s each on 16 vCPUs (AMD EPYC, Intel Xeon).", "HSE06 single point in our DFT code, 4 runs (166 atoms): 522 to 1,186 s each on 16 vCPUs (AMD EPYC, Intel Xeon)."]}